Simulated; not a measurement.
{"formula": "TiTaBi", "space_group": "P4/nmm", "property": "relaxed structure and formation energy", "method": {"name": "r²SCAN+rVV10", "program": "our DFT code", "known_error": "On layered crystals in our tests, it missed measured formation enthalpies by 0.08 eV per atom and volumes by 1.9% on average. Its competing phases and elements may have used any of our builds. Put on one zero, their energies agreed within 0.13 meV per atom in nine of ten, but about one magnetic run in fifty ended in another state."}, "notes": ["A learned potential took the relaxation's first steps, and DFT finished it. No distortion of lower symmetry was looked for, except any that an order of spins or orbitals brings, so the crystal may be unstable against one.", "The values with spin–orbit coupling rest on a further run, with no atom moved. All the others leave it out. In our tests on six compounds, our DFT code and VASP differed by 0.01 eV per atom on average in the coupling's effect on the formation energy.", "The hull is built from a list of measured and predicted phases of these elements, in the same method. Most of those were relaxed by a learned potential and then loosely by DFT, which in a few left the potential's cell as it was.", "In our tests the cohesive energies of 22 transition metals missed by 0.4 eV per atom on average, and a compound carries its elements' errors in proportion.", "Without spin–orbit coupling, which lowers free atoms of Tl, Pb, Bi and Po, the cohesive energy is too high.", "The states at the Fermi level are averaged over about 0.1 eV.", "Our list of phases has no other structure of this formula, so none was compared."], "caution": "Some of these results are doubtful; see the notes after them.", "structure": {"origin_choice": 2, "cell": {"a": 3.394, "c": 11.442}, "sites": [["Ti", "2c", 0.25, 0.25, 0.1976], ["Ta", "2c", 0.25, 0.25, 0.9326], ["Bi", "2c", 0.25, 0.25, 0.6453]], "relaxed_in": "r²SCAN+rVV10", "before_relaxation": {"source": "a calculated one from the Alexandria database", "space_group": "P2_1/m", "cell": {"a": 3.4, "b": 3.408, "c": 12.038, "beta": 97.58}, "sites": [["Ti", "2e", 0.1603, 0.25, 0.3095], ["Ta", "2e", 0.281, 0.25, 0.5655], ["Bi", "2e", 0.4133, 0.25, 0.8472]]}}, "values": {"formation_energy_eV_per_atom": -0.125, "energy_above_hull_meV_per_atom": 51, "cohesive_energy_eV_per_atom": 5.39, "band_gap_eV": 0.0, "states_at_fermi_level_per_eV_per_atom": 0.81, "unenhanced_sommerfeld_coefficient_mJ_per_K2_per_mol_of_atoms": 1.91, "density_g_per_cm3": 11.03, "volume_Å3_per_atom": 21.97, "magnetic_order": "none", "formation_energy_with_spin_orbit_eV_per_atom": -0.111, "band_gap_with_spin_orbit_eV": 0.0, "states_at_fermi_level_with_spin_orbit_per_eV_per_atom": 0.83, "dimensions_of_bonding": 2, "is_polar": false, "nearest_neighbours_Å": {"Ti–Ta": 2.82, "Ti–Bi": 3.0}, "neighbours": {"Ti": "5 Ta (4 at 2.82 and 1 at 3.03 Å), 4 Bi at 3.00 Å and 4 Ti at 3.39 Å", "Ta": "5 Ti (4 at 2.82 and 1 at 3.03 Å), 8 Ta (4 at 2.85 and 4 at 3.39 Å) and 1 Bi at 3.29 Å", "Bi": "4 Ti at 3.00 Å, 1 Ta at 3.29 Å and 4 Bi at 3.39 Å"}, "lowest_mixture_of_other_formulas": [{"formula": "Ti8Bi9", "space_group": "P4/nmm", "share_of_atoms": 0.436, "formation_energy_eV_per_atom": -0.258, "structure_is_from": "the Materials Project"}, {"formula": "Ta", "space_group": "P-42_1m", "share_of_atoms": 0.333, "formation_energy_eV_per_atom": -0.005, "lies_below_the_elements_reference": true, "structure_is_from": "the Materials Project"}, {"formula": "Ti5Bi4", "space_group": "I4/m", "share_of_atoms": 0.231, "formation_energy_eV_per_atom": -0.269, "structure_is_from": "Alexandria"}], "energy_above_that_mixture_meV_per_atom": 51}, "notes_on_the_results": {"notes": ["The crystal's relaxation moved far from the starting structure.", "The crystal's relaxation began in space group P2_1/m with 6 atoms in the primitive cell, and ended within 0.03 Å of the higher symmetry of space group P4/nmm.", "The strongest bonds, judged by their lengths, form layers, and the shortest contact between those is Bi–Bi at 4.10 Å.", "The formation energy is relative to ω-Ti (lower in r²SCAN+rVV10 than its usual form), bcc Ta and rhombohedral Bi.", "No lower state came from starting with parallel or opposed spins."]}, "run_times": {"relaxation_and_ground_state": ["The learned potential PET-MAD, first guess at the structure, which DFT may not use (6 atoms): 12 s on 4 vCPUs (AMD EPYC).", "Our DFT code, r²SCAN+rVV10 single point, 4 runs (6 atoms): from 12 s (324 k-points, light settings) to 15 s (72 k-points, spin-polarised) on 4 vCPUs (AMD EPYC), summing to 55 s.", "Our DFT code, r²SCAN+rVV10 single point, 8 runs (spin-polarised, light settings): from 8 s (6 atoms, 324 k-points) to 23 s (12 atoms, 168 k-points) on 16 vCPUs (AMD EPYC), summing to 1.8 min.", "Our DFT code, r²SCAN+rVV10 relaxation, 3 runs (6 atoms): from 13 s (288 k-points, 6 steps) to 18 s (288 k-points, 9 steps) on 16 vCPUs (AMD EPYC), summing to 46 s.", "Our DFT code, r²SCAN+rVV10 single point with band energies (6 atoms, 324 k-points, bands at 441 k-points): 8 s on 16 vCPUs (AMD EPYC).", "Our DFT code, r²SCAN+rVV10 single point with density of states (6 atoms, 144 k-points, 1,152-point k-mesh for the density of states): 8 s on 16 vCPUs (AMD EPYC).", "Our DFT code, r²SCAN+rVV10+SOC single point with density of states (6 atoms, 144 k-points, 1,152-point k-mesh for the density of states): 16 s on 16 vCPUs (AMD EPYC).", "Together these used 54 vCPU-minutes."]}}